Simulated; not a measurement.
{"formula": "Ba3NiRu2O9", "space_group": "P6_3/mmc", "property": "magnetic ordering temperature, exchange couplings and magnons", "method": {"name": "r²SCAN linear response, with a classical Monte Carlo", "program": "The DFT code and UppASD 6.0.2"}, "notes": ["These values belong to the calculated collinear order, which may well not be the real one, and another order would have others.", "The spins are turned slightly, with all the electrons free to relax, and the energy is mapped on E = −Σ J e·e over pairs of unit vectors, so a positive J favours parallel spins.", "The response leaves out the U with which the crystal was relaxed.", "The model leaves out anisotropy, which can hold a collinear order against a small gain.", "The Curie–Weiss temperature is much rougher than an ordering temperature, and can have the wrong sign where couplings compete.", "A coupling's neighbours are the number of such pairs that an atom of its first site has, on average.", "An element's sites are numbered as they come in the structure.", "The remaining notes are on the crystal's structure and ground state.", "A non-collinear magnetic order, of which none was calculated, may be lower.", "r²SCAN+U can choose the wrong magnetic order, or give one to a crystal that really has none."], "caution": "Some of these results are doubtful; see the notes after them.", "structure": {"cell": {"a": 5.757, "c": 14.155}, "sites": [["Ba", "2b", 0, 0, 0.25], ["Ba", "4f", "1/3", "2/3", 0.0889], ["Ni", "2a", 0, 0, 0], ["Ru", "4f", "1/3", "2/3", 0.6538], ["O", "6h", 0.5163, 0.0326, 0.25], ["O", "12k", 0.1708, 0.3416, 0.5832]], "relaxed_in": "r²SCAN+U (U = 2.4 eV on Ni)", "starting_structure": "a calculated one from the Materials Project"}, "values": {"neel_temperature_K": null, "mean_field_temperature_K": null, "curie_weiss_temperature_K": -27, "model_keeps_the_order": false, "magnon_bandwidth_meV": null, "mean_spins_with_what_they_induce_μB": {"Ni": 1.94, "Ru": 2.8}, "chief_couplings": [{"pair": "Ru–Ru", "distance_Å": 2.72, "neighbours": 1, "spins": "opposed", "J_meV": -36.9}, {"pair": "Ru–Ru", "distance_Å": 5.48, "neighbours": 3, "spins": "67% opposed", "J_meV": -6.8}, {"pair": "Ru–Ru", "distance_Å": 5.76, "neighbours": 2, "spins": "parallel", "J_meV": -1.2}, {"pair": "Ru–Ru", "distance_Å": 5.76, "neighbours": 4, "spins": "opposed", "J_meV": -0.8}, {"pair": "Ni–Ru", "distance_Å": 3.97, "neighbours": 4, "spins": "parallel", "J_meV": 15.8}, {"pair": "Ni–Ru", "distance_Å": 3.97, "neighbours": 2, "spins": "opposed", "J_meV": 9.2}, {"pair": "Ni–Ni", "distance_Å": 5.76, "neighbours": 6, "spins": "67% opposed", "J_meV": -1.4}]}, "ground_state": {"method": "r²SCAN+U", "program": "dft", "energy_above_hull_meV_per_atom": 0, "magnetic_order": "antiferromagnetic"}, "notes_on_the_results": {"notes": ["In this calculation it is an insulator. The moment on O2 (0.28 μB) counts as induced, and not as a spin. Induced moments are by Hirshfeld's partitioning.", "All of one atom's couplings add up to: Ni +46.7, Ru +65.5 meV. In such a sum each counts as positive where it favours this order. The model fades them out between 7 and 14 Å, and each sum is of the faded ones, though the chief couplings are given whole. Pairs that the crystal's symmetry relates have different couplings in this order, which no Heisenberg model on a rigid lattice would give. The couplings are therefore averaged, and then add up to: Ni +28.6, Ru +57.1 meV. In the model, parallel spins lie 19 meV per spin above this order, with the structure held.", "Cooled in UppASD, the model ends in a spiral or canted state, 5.3 meV per spin below this order. That gain is 18.2% of the cooled state's energy. In that state the Ni–Ru pairs at 3.97 Å that are opposed in this order have a mean cosine of +0.88, and the Ru–Ru pairs at 5.48 Å that are opposed in this order have a mean cosine of +0.56. That is for the averaged couplings. With those that were calculated, a small turn lowers this order's energy.", "In a classical Monte Carlo (UppASD) the cooled state orders at 95 K, against 227 K in mean field. Since that state isn't the collinear order that was calculated, neither of its temperatures is given as a value. Couplings from small turns may not hold so far from the calculated order, so they suggest only that turning some spins would lower it.", "The response is on a k-mesh of 30 points, with a smearing of 0.05 eV.", "With the same couplings, quantum spins that all had one S would have mean-field and Curie–Weiss temperatures (S + 1)/S times as large as these classical ones. But the model's moments differ in size, and if the real spins do too, no such factor holds.", "For Cr, Mn, Fe and Ni, r²SCAN's couplings are usually too strong (judging by Alaei et al., arXiv:2504.15764). Classical spins order too low, which partly hides that in the temperature.", "The remaining notes are on the crystal's structure and ground state.", "In its magnetic order, a distortion shifts atoms by up to 0.05 Å, which is averaged out in the structure that is given.", "The crystal has moments on Ru, which has no U, and in our tests on such compounds the gap in r²SCAN+U was typically a third of HSE06's.", "The ground state leaves out spin–orbit coupling, which is strong on Ru, and can change or remove the moments, and with them the order and any gap."]}, "run_times": {"this_property": ["r²SCAN single point (60 atoms, 24 k-points, spin-polarised, light settings): 23 s on 16 vCPUs (Intel Xeon).", "r²SCAN single point with exchange couplings (60 atoms, 30 k-points, spin-polarised): 9.6 min on 60 vCPUs (Intel Xeon).", "UppASD, classical Heisenberg Monte Carlo temperature scan with the model's ground state (12 spins and 1,016 couplings per cell, supercells of some thousands of spins): 3.5 min on 2 vCPUs (AMD EPYC).", "Together these used 9.8 vCPU-hours."]}}